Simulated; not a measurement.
{"formula": "Mg4In5Ga", "space_group": "P-1", "property": "optical response and colour of a metal", "method": {"name": "r²SCAN", "program": "dft", "known_error": "In our tests on 21 metals, its reflectance near 633 nm missed the measured one by 4 percentage points in the median, but by 19 to 28 in copper, TiN and AuAl₂, and in an earlier test by 38 in VN."}, "notes": ["The spectrum is that of independent particles, without local fields or spin–orbit coupling. The free electrons' damping isn't calculated, but taken as 0.1 eV. The transitions between bands are smeared by 0.1 eV, and their lifetimes, which would smooth peaks and dips, are left out.", "A reflectance is a flat surface's at normal incidence, and the colour is that of its mirror reflection in daylight. They and ε are means over polarisations. The film is free-standing and has that mean ε, and the sunlight is AM1.5G. The sphere is far smaller than the wavelength, and a value for a range is a mean over photon energy.", "The lowest plasmon is taken as the first energy at which ε₁ rises through zero with an ε₂ under 2, or under 5 if that zero is sharp. The strongest peak of energy loss can lie far higher. Over 8 eV ε₁ often grazes zero, so the plasmon can be many eV wide, and another zero could have counted. Its energy hasn't been tested against measurement."], "structure": {"cell": {"a": 5.439, "b": 6.332, "c": 7.138, "alpha": 76.45, "beta": 75.26, "gamma": 74.6}, "sites": [["Mg", "2i", 0.1979, 0.7955, 0.6065], ["Mg", "2i", 0.3983, 0.6053, 0.1913], ["In", "1a", 0, 0, 0], ["In", "2i", 0.2026, 0.3078, 0.602], ["In", "2i", 0.3907, 0.1087, 0.2065], ["Ga", "1c", 0, 0.5, 0]], "relaxed_in": "r²SCAN", "starting_structure": "a calculated one from the Alexandria database"}, "values": {"unscreened_plasma_energy_of_free_electrons_eV": 7.71, "least_unscreened_plasma_energy_over_polarisations_eV": 7.02, "polarisation_of_plasmon_and_onset": "in the direction in which the crystal conducts best", "lowest_plasmon_eV": 11.66, "interband_onset_eV": null, "reflectance_percent": {"450 nm": 86, "550 nm": 86, "633 nm": 85, "650 nm": 85}, "permittivity_at_633_nm": {"ε1": -35, "ε2": 22}, "interband_ε2": {"0.5 eV": 171, "0.75 eV": 85, "1 eV": 62, "1.25 eV": 45, "1.5 eV": 33, "2 eV": 20, "3 eV": 6.2, "5 eV": 1.1}, "plasmonic_quality_−ε1/ε2_at_633_nm": 1.6, "colour_CIELAB": {"L*": 94, "a*": 0, "b*": 0, "C*": 0}, "sunlight_absorbed_by_an_opaque_piece_percent": 13, "daylight_through_a_10_nm_film_percent": 13, "width_of_hyperbolic_range_eV": 0.0, "absorption_of_a_small_sphere_in_water_um2_per_um3": {"400 to 700 nm": 4.9, "700 to 1350 nm": 1.4}, "mean_interband_ε2_from_800_to_2500_nm": 70}, "ground_state": {"method": "r²SCAN", "program": "dft", "energy_above_hull_meV_per_atom": 40, "magnetic_order": "none"}, "notes_on_the_results": {"notes": ["The free electrons' plasma energy is 7.71 eV (8.1 at 16° from c, 8.0 at 42° from b and 7.0 at 29° from a). The plasmon is given for light polarised in the direction in which the crystal conducts best. With the transitions between bands, the lowest plasmon lies at 11.66 eV, where that polarisation's ε₁ rises through zero and ε₂, with the free electrons' part, is 0.08.", "For light polarised in the direction in which the crystal conducts best, the ε₂ of the transitions between bands is already over 1 at 0.3 eV, the lowest energy that is looked at, so no onset is given. A clear window, in which it stays under 1 just above the plasmon, is looked for only where the plasmon lies under 5 eV.", "At 633 nm, by axis, ε is −39 + 15i at 47° from c, −38 + 16i at 43° from c and −29 + 34i at 39° from a. Depending on the polarisation, the reflectance runs from 78 to 89%, a contrast of 11 points.", "The absorption of a small sphere of it in water has no strong, clear peak between 0.5 and 5 eV, but rises to 82 μm² per μm³ by 5 eV. The sphere's plasmon needs ε₁ near −3.5 and a small ε₂."]}, "run_times": {"this_property": ["r²SCAN single point with independent-particle optics (10 atoms, 288 k-points, 125 bands, k·p interpolation between the k-points): 83 s on 16 vCPUs (AMD EPYC)."]}}